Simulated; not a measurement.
{"material": "amorphous Mg₀.₇Ta₀.₃O₁.₄₅ on monolayer MoS₂", "family": "amorphous insulators on monolayer channels", "design": {"channel": "MoS2", "host": "Mg", "guest": "Ta", "share": 0.3, "nitrogen": 0}, "what": "one periodic stack of amorphous Mg₀.₇Ta₀.₃O₁.₄₅ and monolayer MoS₂, with two interfaces", "formula": "Mg37Mo12Ta16H8O81S24", "method": "A stack is periodic, with one perfect trigonal prismatic sheet of 12 formula units between the two faces of a film of the insulator. The film was melted and quenched alone by the learned potential PET-MAD, with every mass set to 25 u, and four hydrogens on each face, which extra anions balance (two H₂O in an oxide). Restraints kept it within 21 Å, the anions apart, and each hydrogen on an anion near its face. That potential, with D3's dispersion, laid the sheet on the film and set the stack's height. Then r²SCAN+rVV10 relaxed its atoms for up to about eight steps at Γ, and r²SCAN at one other k-point lined up the sheet and the film's middle by the potentials at their atoms. The insulator's edges are medians over 6 cells of the glass alone, which PET-MAD quenched and r²SCAN relaxed. They are from PBE0 with 1/ε∞ of exact exchange, in one snapshot of PET-MAD's zero-point and 300 K vibrations. The sheet is cut from the 2H crystal, as r²SCAN+rVV10 relaxes that. Its edges are the free sheet's in HSE06, each moved as spin–orbit coupling moves r²SCAN's. The code is our DFT code, but for the crystal, the spin–orbit shifts and the glass's ε∞, which are VASP's.", "check_against_measurements": {"summary": "This method failed its check, against 20 barriers for holes by photoemission on MoS₂ and WS₂ of one or more layers. A change of insulator was 1.31 eV off (root mean square), where 0.5 was allowed and predicting no change gives 1.28. The values were 1.0 eV off, and the worst, one each of TiO₂ and ZnO, 2.5 eV. Three changes of channel on silica were 0.95 eV off, against 0.57. Six conduction edges by internal photoemission were from 0.4 eV too low to 1.4 eV too high. These figures are from before hydrogen was tethered to the anions in the melt. The channel's gap, which the barrier for electrons subtracts, is unchecked, as are the density, the permittivity and the bonds.", "properties": {}}, "caveats": ["The barriers rest on the dipoles of the film's faces, which the potential and the assumed amount of hydrogen set, and the standard errors leave that out. The potential feels no long-range field, and nothing keeps a film unpolarised. So a stack's barriers are for the film's middle, between faces whose own can differ by 2 eV. An insulator that is grown on a sheet may meet it quite differently, and its screening of the sheet's gap isn't included.", "A stack has a gap if r²SCAN gives it over 0.3 eV at its one k-point. The others are averaged in, and the mean is unsound if they are the majority.", "By our own rule, a cell is partly crystallised if its cations' strongest Bragg peak is over half a perfect crystal's. Glassy ones have 0.15 to 0.4 of it, and some lie between.", "The hybrid's gaps of these glasses can miss those of real films by about 2 eV either way. Silica's is 9.9 eV against a measured 8.9 (Afanas'ev and Stesmans, 2000).", "The quick quench leaves defects in some films, such as molecules of water, or silicon with under four anions."], "this_stack": {"electron_barrier_ev": 2.725, "hole_barrier_ev": 1.43, "r2scan_gap_at_one_k_point_ev": 1.871}, "mean_of_all_stacks": {"electron_barrier_ev": 2.733, "hole_barrier_ev": 1.422, "percent_with_a_gap": 100.0}, "partly_crystallised": false, "strongest_bragg_peak_of_the_cations": 0.177, "closest_pair_across_without_hydrogen": {"atoms": "S–O", "angstrom": 2.88}, "hydrogens_on_no_anion": 0, "oxygens_with_two_or_more_hydrogens": 1, "quench_ps": 15.3, "structure_from_learned_potential": {"lattice_angstrom": [[11.0, 0.0, 0.0], [-5.5, 9.526, 0.0], [0.0, 0.0, 25.734]], "sites_fractional": [["Mo", 0.1593, 0.6679, 0.0597], ["S", 0.8263, 0.3384, 0.0009], ["S", 0.8263, 0.3352, 0.1209], ["Mo", 0.326, 0.001, 0.06], ["S", 0.9921, 0.6679, 0.9999], ["S", 0.9944, 0.6696, 0.1208], ["Mo", 0.1604, 0.1686, 0.0598], ["S", 0.8275, 0.8345, 0.9991], ["S", 0.8259, 0.8347, 0.1202], ["Mo", 0.3258, 0.5003, 0.0589], ["S", 0.9937, 0.1689, 0.9995], ["S", 0.9925, 0.1688, 0.1198], ["Mo", 0.4903, 0.8323, 0.0589], ["S", 0.1588, 0.5016, 0.9989], ["S", 0.1609, 0.5024, 0.1199], ["Mo", 0.4927, 0.335, 0.0603], ["S", 0.1595, 0.0013, 0.9996], ["S", 0.1598, 0.002, 0.1204], ["Mo", 0.6603, 0.6678, 0.0594], ["S", 0.3269, 0.3338, 0.9992], ["S", 0.3262, 0.3357, 0.12], ["Mo", 0.8269, 0.0003, 0.0594], ["S", 0.4933, 0.6672, 0.9984], ["S", 0.4924, 0.6674, 0.1182], ["Mo", 0.6591, 0.1686, 0.0601], ["S", 0.3245, 0.8341, 0.999], ["S", 0.326, 0.8336, 0.1201], ["Mo", 0.8262, 0.5029, 0.0611], ["S", 0.493, 0.1687, 0.9998], ["S", 0.4927, 0.168, 0.1208], ["Mo", 0.993, 0.8349, 0.0602], ["S", 0.6601, 0.5006, 0.9998], ["S", 0.6586, 0.5023, 0.1209], ["Mo", 0.9932, 0.336, 0.0599], ["S", 0.6588, 0.0005, 0.9999], ["S", 0.6575, 0.9982, 0.1183], ["O", 0.1012, 0.3227, 0.6206], ["O", 0.0068, 0.7896, 0.2912], ["O", 0.0044, 0.2085, 0.8215], ["Mg", 0.0413, 0.477, 0.3289], ["Mg", 0.0824, 0.1433, 0.7647], ["Mg", 0.8077, 0.9445, 0.7136], ["O", 0.5975, 0.3869, 0.7891], ["O", 0.5115, 0.3743, 0.5611], ["O", 0.5762, 0.3342, 0.4083], ["O", 0.4699, 0.6557, 0.3458], ["O", 0.9752, 0.9228, 0.4727], ["O", 0.741, 0.5637, 0.7119], ["Mg", 0.3755, 0.7157, 0.2877], ["Mg", 0.19, 0.8274, 0.3197], ["Mg", 0.1029, 0.1478, 0.5884], ["O", 0.2846, 0.9, 0.6737], ["O", 0.3837, 0.3532, 0.6527], ["Mg", 0.2391, 0.3112, 0.471], ["Mg", 0.8772, 0.21, 0.5616], ["O", 0.9189, 0.0554, 0.5573], ["Mg", 0.6896, 0.373, 0.346], ["Ta", 0.3442, 0.9906, 0.843], ["Mg", 0.263, 0.7576, 0.4839], ["O", 0.4744, 0.1154, 0.5968], ["O", 0.056, 0.97, 0.7345], ["Ta", 0.3017, 0.5799, 0.3934], ["Mg", 0.4129, 0.3346, 0.8145], ["Mg", 0.6849, 0.2975, 0.7517], ["O", 0.7187, 0.124, 0.5108], ["O", 0.4325, 0.7849, 0.4324], ["O", 0.2552, 0.2615, 0.5417], ["O", 0.3786, 0.7418, 0.7386], ["Mg", 0.5751, 0.035, 0.2761], ["Mg", 0.886, 0.5489, 0.6689], ["Mg", 0.7822, 0.8581, 0.5744], ["Mg", 0.061, 0.8505, 0.5346], ["O", 0.3859, 0.987, 0.7725], ["O", 0.0204, 0.0993, 0.2447], ["O", 0.3025, 0.5364, 0.5399], ["O", 0.6592, 0.1949, 0.3245], ["O", 0.0307, 0.0081, 0.3626], ["O", 0.8249, 0.2965, 0.4168], ["Ta", 0.1046, 0.8482, 0.7028], ["Mg", 0.5694, 0.5052, 0.415], ["O", 0.8593, 0.3809, 0.7124], ["O", 0.2802, 0.5375, 0.8618], ["O", 0.7933, 0.1833, 0.9078], ["O", 0.8168, 0.2248, 0.629], ["Mg", 0.3044, 0.4122, 0.7054], ["O", 0.0255, 0.4115, 0.2572], ["Ta", 0.7508, 0.1331, 0.3728], ["O", 0.573, 0.1541, 0.6993], ["O", 0.0439, 0.2439, 0.4522], ["O", 0.7741, 0.4287, 0.509], ["O", 0.1945, 0.0174, 0.5763], ["O", 0.8514, 0.6333, 0.8205], ["O", 0.6231, 0.5682, 0.4906], ["Ta", 0.5902, 0.9527, 0.4799], ["O", 0.7229, 0.8519, 0.6473], ["Mg", 0.9628, 0.9449, 0.2917], ["O", 0.1742, 0.4093, 0.3621], ["Mg", 0.3537, 0.9005, 0.5947], ["Mg", 0.0813, 0.203, 0.379], ["Mg", 0.4097, 0.152, 0.415], ["O", 0.7234, 0.4539, 0.619], ["Ta", 0.3786, 0.1751, 0.5527], ["O", 0.4982, 0.7934, 0.8409], ["O", 0.6593, 0.5197, 0.319], ["O", 0.235, 0.1608, 0.4262], ["O", 0.7366, 0.6937, 0.3999], ["O", 0.9474, 0.1486, 0.7119], ["O", 0.7716, 0.7919, 0.3055], ["Mg", 0.9127, 0.0598, 0.4785], ["O", 0.0475, 0.5254, 0.6441], ["Mg", 0.7883, 0.7553, 0.471], ["Mg", 0.5849, 0.6278, 0.2889], ["Mg", 0.0344, 0.6525, 0.8196], ["Mg", 0.3598, 0.4285, 0.5878], ["O", 0.5095, 0.6102, 0.7041], ["O", 0.0038, 0.4584, 0.8353], ["Mg", 0.5826, 0.4837, 0.6607], ["Mg", 0.6617, 0.2637, 0.4632], ["Mg", 0.998, 0.3936, 0.4603], ["O", 0.4487, 0.1589, 0.491], ["O", 0.3153, 0.6092, 0.6368], ["Ta", 0.7016, 0.5901, 0.78], ["O", 0.1833, 0.8781, 0.4753], ["O", 0.6201, 0.9504, 0.3376], ["Ta", 0.1513, 0.5338, 0.5798], ["Mg", 0.4353, 0.9141, 0.3711], ["Ta", 0.7067, 0.5176, 0.5472], ["O", 0.2224, 0.6634, 0.3402], ["Ta", 0.879, 0.2637, 0.8434], ["O", 0.0029, 0.7605, 0.3921], ["O", 0.9809, 0.759, 0.6516], ["O", 0.6263, 0.9377, 0.739], ["O", 0.8487, 0.7211, 0.5481], ["O", 0.17, 0.5749, 0.4446], ["O", 0.7298, 0.7876, 0.7683], ["O", 0.285, 0.9685, 0.3783], ["Mg", 0.162, 0.4132, 0.8012], ["O", 0.7353, 0.1079, 0.2307], ["O", 0.8886, 0.5198, 0.3387], ["O", 0.4949, 0.8875, 0.6437], ["O", 0.6618, 0.8299, 0.507], ["O", 0.3818, 0.8957, 0.289], ["O", 0.4412, 0.8856, 0.527], ["Ta", 0.969, 0.3131, 0.6782], ["Mg", 0.6756, 0.822, 0.3679], ["O", 0.3869, 0.4968, 0.4386], ["O", 0.0825, 0.6965, 0.7428], ["Ta", 0.5331, 0.7444, 0.7787], ["O", 0.73, 0.1985, 0.8018], ["Ta", 0.8557, 0.6764, 0.3395], ["Mg", 0.4842, 0.6315, 0.5029], ["O", 0.1788, 0.7125, 0.5611], ["O", 0.5558, 0.6252, 0.5937], ["O", 0.9156, 0.1853, 0.3349], ["Mg", 0.927, 0.2072, 0.2574], ["O", 0.261, 0.3144, 0.7728], ["O", 0.5152, 0.5678, 0.8053], ["O", 0.4908, 0.0007, 0.8859], ["O", 0.4647, 0.6505, 0.2403], ["O", 0.5633, 0.0652, 0.4234], ["Ta", 0.5218, 0.7227, 0.6471], ["O", 0.1794, 0.826, 0.8525], ["O", 0.1406, 0.4376, 0.7254], ["O", 0.7558, 0.9891, 0.4236], ["Ta", 0.1154, 0.9488, 0.4184], ["Mg", 0.651, 0.2417, 0.6306], ["O", 0.0044, 0.4055, 0.5374], ["Mg", 0.2006, 0.6259, 0.6998], ["Ta", 0.4772, 0.9623, 0.7118], ["O", 0.3344, 0.1502, 0.8507], ["H", 0.725, 0.0628, 0.1977], ["H", 0.0612, 0.0998, 0.2118], ["H", 0.4649, 0.6491, 0.2031], ["H", 0.0002, 0.456, 0.2307], ["H", 0.2249, 0.5436, 0.8898], ["H", 0.5059, 0.9209, 0.8766], ["H", 0.6912, 0.1275, 0.9095], ["H", 0.3665, 0.6319, 0.8596]]}, "structure_after_r2scan": {"lattice_angstrom": [[11.0, 0.0, 0.0], [-5.5, 9.526, 0.0], [0.0, 0.0, 25.734]], "sites_fractional": [["Mo", 0.1198, 0.6784, 0.0585], ["S", 0.7867, 0.3472, 0.999], ["S", 0.7865, 0.3445, 0.12], ["Mo", 0.287, 0.0112, 0.0586], ["S", 0.9525, 0.6781, 0.9982], ["S", 0.9544, 0.6788, 0.1199], ["Mo", 0.1207, 0.1782, 0.0594], ["S", 0.7875, 0.8453, 0.998], ["S", 0.7861, 0.8445, 0.1197], ["Mo", 0.2861, 0.5105, 0.0582], ["S", 0.9551, 0.1782, 0.9987], ["S", 0.9533, 0.1785, 0.1197], ["Mo", 0.452, 0.8442, 0.0579], ["S", 0.119, 0.5108, 0.9977], ["S", 0.1203, 0.5119, 0.1191], ["Mo", 0.4534, 0.3448, 0.0589], ["S", 0.1199, 0.0116, 0.9983], ["S", 0.1208, 0.0111, 0.1197], ["Mo", 0.6203, 0.6784, 0.0584], ["S", 0.2865, 0.3436, 0.998], ["S", 0.2873, 0.3457, 0.1197], ["Mo", 0.7869, 0.0114, 0.0589], ["S", 0.453, 0.6773, 0.9973], ["S", 0.4525, 0.6781, 0.118], ["Mo", 0.6201, 0.1785, 0.0588], ["S", 0.2856, 0.8447, 0.9973], ["S", 0.2866, 0.8443, 0.1192], ["Mo", 0.7867, 0.5122, 0.0596], ["S", 0.4536, 0.1784, 0.998], ["S", 0.4534, 0.1779, 0.1195], ["Mo", 0.9533, 0.8449, 0.0591], ["S", 0.6205, 0.5113, 0.9982], ["S", 0.6194, 0.5122, 0.1198], ["Mo", 0.9529, 0.3447, 0.0589], ["S", 0.6204, 0.0112, 0.9983], ["S", 0.6174, 0.0095, 0.1185], ["O", 0.1136, 0.3215, 0.6254], ["O", 0.0222, 0.7881, 0.2926], ["O", 0.0142, 0.2143, 0.8243], ["Mg", 0.0691, 0.4968, 0.3267], ["Mg", 0.0881, 0.1452, 0.7663], ["Mg", 0.8169, 0.9456, 0.7159], ["O", 0.5983, 0.3893, 0.7813], ["O", 0.526, 0.367, 0.56], ["O", 0.593, 0.3268, 0.4091], ["O", 0.4834, 0.639, 0.3473], ["O", 0.99, 0.9208, 0.4726], ["O", 0.7621, 0.5854, 0.7115], ["Mg", 0.4193, 0.7387, 0.29], ["Mg", 0.2182, 0.8424, 0.3102], ["Mg", 0.1191, 0.1494, 0.5907], ["O", 0.2908, 0.8925, 0.6739], ["O", 0.3981, 0.3546, 0.653], ["Mg", 0.2476, 0.2956, 0.4712], ["Mg", 0.8899, 0.2054, 0.563], ["O", 0.9359, 0.0538, 0.5586], ["Mg", 0.7109, 0.3683, 0.3475], ["Ta", 0.346, 0.9936, 0.8415], ["Mg", 0.2718, 0.7426, 0.4874], ["O", 0.4857, 0.1112, 0.5979], ["O", 0.0586, 0.9727, 0.7325], ["Ta", 0.3135, 0.5661, 0.393], ["Mg", 0.4165, 0.3371, 0.8095], ["Mg", 0.6877, 0.2923, 0.7517], ["O", 0.7377, 0.1211, 0.5103], ["O", 0.4491, 0.7631, 0.4387], ["O", 0.2697, 0.2588, 0.5429], ["O", 0.3826, 0.7407, 0.7431], ["Mg", 0.5771, 0.033, 0.2742], ["Mg", 0.8988, 0.5553, 0.6694], ["Mg", 0.7996, 0.8559, 0.5768], ["Mg", 0.0736, 0.8496, 0.5334], ["O", 0.3906, 0.9874, 0.7719], ["O", 0.026, 0.0937, 0.2435], ["O", 0.3259, 0.5411, 0.5425], ["O", 0.6678, 0.1866, 0.3238], ["O", 0.053, 0.0076, 0.3621], ["O", 0.831, 0.2794, 0.4156], ["Ta", 0.1114, 0.8524, 0.7011], ["Mg", 0.581, 0.4945, 0.4163], ["O", 0.8602, 0.3824, 0.7119], ["O", 0.2806, 0.5471, 0.86], ["O", 0.7976, 0.196, 0.9096], ["O", 0.827, 0.2258, 0.6288], ["Mg", 0.2994, 0.4123, 0.6985], ["O", 0.0276, 0.4043, 0.2589], ["Ta", 0.7501, 0.1161, 0.3725], ["O", 0.5804, 0.1484, 0.6991], ["O", 0.0555, 0.2351, 0.4505], ["O", 0.7881, 0.4252, 0.5097], ["O", 0.2083, 0.0115, 0.5762], ["O", 0.8496, 0.6282, 0.822], ["O", 0.632, 0.5649, 0.4919], ["Ta", 0.6032, 0.9467, 0.4829], ["O", 0.7353, 0.8556, 0.6488], ["Mg", 0.9739, 0.9429, 0.2928], ["O", 0.1771, 0.4049, 0.3586], ["Mg", 0.3616, 0.8961, 0.5955], ["Mg", 0.0828, 0.1962, 0.3769], ["Mg", 0.4271, 0.1423, 0.4152], ["O", 0.7341, 0.4548, 0.6203], ["Ta", 0.3917, 0.1683, 0.5521], ["O", 0.5132, 0.8073, 0.8443], ["O", 0.6793, 0.5131, 0.3188], ["O", 0.2533, 0.1487, 0.4299], ["O", 0.7438, 0.6841, 0.4006], ["O", 0.9496, 0.1522, 0.7155], ["O", 0.7842, 0.7874, 0.3073], ["Mg", 0.9226, 0.0538, 0.4792], ["O", 0.0563, 0.5246, 0.644], ["Mg", 0.8022, 0.7504, 0.4711], ["Mg", 0.5999, 0.6169, 0.2898], ["Mg", 0.0354, 0.6544, 0.8173], ["Mg", 0.3893, 0.4296, 0.5856], ["O", 0.5261, 0.6156, 0.7078], ["O", 0.0097, 0.4637, 0.8356], ["Mg", 0.5959, 0.4874, 0.6633], ["Mg", 0.676, 0.258, 0.465], ["Mg", 0.0089, 0.3846, 0.4596], ["O", 0.4663, 0.1515, 0.4917], ["O", 0.3261, 0.5972, 0.6418], ["Ta", 0.7073, 0.5951, 0.7789], ["O", 0.1982, 0.8683, 0.4748], ["O", 0.6008, 0.9263, 0.3375], ["Ta", 0.1674, 0.525, 0.5822], ["Mg", 0.4284, 0.8851, 0.3806], ["Ta", 0.7201, 0.5149, 0.5476], ["O", 0.2621, 0.6832, 0.3432], ["Ta", 0.8875, 0.2698, 0.8445], ["O", 0.0059, 0.752, 0.3963], ["O", 0.9937, 0.765, 0.6485], ["O", 0.6316, 0.9342, 0.7394], ["O", 0.8624, 0.718, 0.5476], ["O", 0.1818, 0.5652, 0.4434], ["O", 0.7376, 0.7929, 0.7725], ["O", 0.2973, 0.96, 0.3756], ["Mg", 0.1699, 0.4164, 0.7999], ["O", 0.7414, 0.0951, 0.23], ["O", 0.9085, 0.5189, 0.3408], ["O", 0.4993, 0.8786, 0.6446], ["O", 0.6788, 0.8291, 0.5095], ["O", 0.3854, 0.8908, 0.2704], ["O", 0.4537, 0.8838, 0.5286], ["Ta", 0.9731, 0.3149, 0.6802], ["Mg", 0.6806, 0.8108, 0.3685], ["O", 0.3924, 0.4781, 0.4375], ["O", 0.0814, 0.6971, 0.7406], ["Ta", 0.5393, 0.7478, 0.7826], ["O", 0.7387, 0.2013, 0.8028], ["Ta", 0.8709, 0.6735, 0.341], ["Mg", 0.4925, 0.6318, 0.4966], ["O", 0.1943, 0.703, 0.5628], ["O", 0.577, 0.6185, 0.5995], ["O", 0.9102, 0.1528, 0.3342], ["Mg", 0.9312, 0.1996, 0.2587], ["O", 0.2652, 0.3195, 0.7688], ["O", 0.5218, 0.5712, 0.8086], ["O", 0.4918, 0.0087, 0.8863], ["O", 0.4876, 0.6514, 0.2417], ["O", 0.5674, 0.0488, 0.4247], ["Ta", 0.5365, 0.7198, 0.6492], ["O", 0.1817, 0.8285, 0.8503], ["O", 0.1407, 0.4425, 0.7265], ["O", 0.7611, 0.9762, 0.4226], ["Ta", 0.1302, 0.9432, 0.4186], ["Mg", 0.6612, 0.2426, 0.6315], ["O", 0.0251, 0.3976, 0.5375], ["Mg", 0.2092, 0.6315, 0.7], ["Ta", 0.4825, 0.9574, 0.7118], ["O", 0.3342, 0.153, 0.8468], ["H", 0.7351, 0.0352, 0.2017], ["H", 0.0751, 0.1001, 0.212], ["H", 0.4846, 0.6555, 0.2046], ["H", 0.9983, 0.4464, 0.2327], ["H", 0.2143, 0.5652, 0.8784], ["H", 0.5108, 0.9305, 0.8773], ["H", 0.695, 0.1402, 0.9079], ["H", 0.3725, 0.6344, 0.8626]]}, "definitions": "The barrier for holes is the channel's valence edge less the insulator's, and that for electrons is the insulator's conduction edge less the channel's. By our own rule, the glass's valence edge passes over one filled level for every 20 anions, which in oxides usually puts it 0.2 to 0.7 eV under the highest, and with nitrogen can put it further. Its conduction edge passes over up to as many empty levels that are spread over fewer than ten atoms.", "run_times": ["r²SCAN and HSE06 on the channel in our DFT code, 2 runs (3 to 12 atoms): 8 to 30 s each on 16 vCPUs (AMD EPYC, Intel Xeon).", "melt, quench and vibrations of the glass with PET-MAD, 6 runs (115 atoms): 2,219 to 2,625 s each on 4 vCPUs (AMD EPYC).", "r²SCAN relaxation of the glass in our DFT code, 6 runs (115 atoms): 159 to 523 s each on 16 vCPUs (AMD EPYC).", "levels of the glass in our DFT code, once with HSE06 and twice with dielectric-dependent PBE0, 6 runs (115 atoms): 299 to 588 s each on 16 vCPUs (AMD EPYC).", "melt and quench of the film with PET-MAD, 16 runs (142 atoms): 859 to 3,323 s each on 4 vCPUs (AMD EPYC, Intel Xeon).", "relaxation of the sheet on the film with PET-MAD and D3, 16 runs (178 atoms): 377 to 754 s each on 4 vCPUs (AMD EPYC, Intel Xeon).", "r²SCAN+rVV10 relaxation of the stack in our DFT code, 16 runs (178 atoms): 63 to 123 s each on 16 vCPUs (AMD EPYC)."]}